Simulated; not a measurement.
{"formula": "ScZr5Al6", "space_group": "Immm", "property": "plasma frequency and Fermi velocity", "method": {"name": "r²SCAN", "program": "The DFT code and BoltzTraP2 26.3.1", "known_error": "In our tests on 28 metals, its plasma frequencies missed the measured ones by 13% in the median and were mostly too high, most of all in the magnets Fe and FeSn, at 1.7 and 2.6 times the measured."}, "notes": ["BoltzTraP2 interpolated the bands from 1031 irreducible k-points. The sums over the Fermi surface are at 300 K, without spin–orbit coupling. The plasma frequency is Drude's, unscreened. All electrons are taken to have one mean free path λ, which isn't calculated. Correlations that make electrons heavier are left out."], "values": {"plasma_frequency_eV": 3.95, "rms_fermi_velocity_1e5_m_per_s": 4.11, "resistivity_times_mean_free_path_1e-16_ohm_m2": 13.9, "lowest_plasma_frequency_eV": 3.51, "highest_plasma_frequency_eV": 4.29, "resistivity_times_mean_free_path_along_best_axis_1e-16_ohm_m2": 11.9, "resistivity_times_mean_free_path_along_worst_axis_1e-16_ohm_m2": 17.5}, "structure": {"cell": {"a": 4.295, "b": 8.331, "c": 12.888}, "sites": [["Sc", "2a", 0, 0, 0], ["Zr", "2d", 0.5, 0, 0.5], ["Zr", "4i", 0, 0, 0.3343], ["Zr", "4j", 0.5, 0, 0.1659], ["Al", "4h", 0, 0.2494, 0.5], ["Al", "8l", 0, 0.2504, 0.1677]], "relaxed_in": "r²SCAN", "starting_structure": "a calculated one from the Alexandria database"}, "ground_state": {"method": "r²SCAN", "program": "dft", "energy_above_hull_meV_per_atom": 59, "magnetic_order": "none"}, "notes_on_the_results": {"notes": ["The plasma frequency is 4.29 eV along a, 4.02 along b and 3.51 along c, with a root mean square of 3.95. On their own k-mesh, these sums have 0.68 states per eV and atom at the Fermi level.", "The resistivity times λ is 11.9 × 10⁻¹⁶ Ω m² along a, 13.4 along b and 17.5 along c, with a harmonic mean of 13.9."]}, "run_times": {"this_property": ["r²SCAN single point with band energies, 7 runs (12 atoms, 189 k-points): from 9 s (bands at 64 k-points) to 28 s (bands at 1,031 k-points) on 16 vCPUs (AMD EPYC), summing to 2.1 min.", "BoltzTraP2, band interpolation and Boltzmann transport, 4 runs (12 atoms, 9 bands): from 3 s (64 irreducible k-points) to 9 s (1,031 irreducible k-points) on 4 vCPUs (Intel Xeon), summing to 23 s.", "Together these used 35 vCPU-minutes."]}}